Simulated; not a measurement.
{"formula": "Ba2Au17", "space_group": "R-3m", "property": "Bader charges", "method": {"name": "r²SCAN, with Bader's analysis of the density", "program": "our DFT code", "known_error": "In our tests on over 100 crystals, our DFT code's and VASP's mean charges of an element differed by 0.01 e in the median, and by about 0.3 e at most, in perchlorates, where our DFT code's match a calculation with all the electrons."}, "notes": ["Sites are numbered by element in the order of the structure's list, and are given only where an element's atoms differ by 0.05 e or more.", "A Bader charge is not an oxidation state: in a salt it's usually smaller, and in an alloy it also counts how the atoms share the space.", "Our own script averages the atoms' charges, and gives any maximum of the density on a bond between two like atoms of a non-metal or metalloid to those atoms.", "Electrons between the atoms, as in an electride, count as an atom's unless the density has a maximum there.", "The values leave out spin–orbit coupling."], "structure": {"cell": {"a": 9.767, "c": 14.08}, "sites": [["Ba", "6c", 0, 0, 0.3401], ["Au", "6c", 0, 0, 0.1], ["Au", "9d", 0.5, 0, 0.5], ["Au", "18f", 0.3032, 0, 0], ["Au", "18h", 0.166, 0.834, 0.4886]], "relaxed_in": "r²SCAN", "starting_structure": "a calculated one from the Alexandria database"}, "values": {"mean_charges_e": {"Ba": 1.42, "Au": -0.17}, "charges_of_unlike_sites_e": {"Au1": -0.14, "Au2": -0.11, "Au3": -0.18, "Au4": -0.19}, "mean_basin_volumes_Å3": {"Ba": 24.1, "Au": 20.0}}, "ground_state": {"method": "r²SCAN", "program": "our DFT code", "energy_above_hull_meV_per_atom": 0, "magnetic_order": "none"}, "run_times": {"this_property": ["Our DFT code, r²SCAN single point with Bader charges (19 atoms, 256 k-points): 16 s on 16 vCPUs (AMD EPYC)."]}}